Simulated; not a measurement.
{"step": "N2H4* → NH2NH* + H*", "covered_by": "CO*, 10 in the cell, or 9.9 a nm²", "face": "Rh(111)", "about": "Part of a network of reactions for the thermal atomic layer deposition of Rh on itself. The slab was cut from the crystal at rev-vdW-DF2's lattice (a = 3.811 Å), and is 6.6 Å thick, with its lowest 50% of atoms held. In rev-vdW-DF2's tests of this slab with Cl, CO and an adatom, a finer k-mesh than the energies' moved an energy of adsorption by up to 0.01 eV (0.6%), a wider cell (where the site was the same) by 0.04 eV (2.1%), and more held layers by 0.06 eV (3.0%), where the percentages are of those energies' mean size. The clean slab has no moment in rev-vdW-DF2, but r²SCAN+rVV10 has a magnetic state that is 3 meV an atom lower, which isn't used.", "method": "Plane-wave PAW DFT in our DFT code. rev-vdW-DF2 made the structures and vibrations, from starts that learned potentials proposed, and r²SCAN+rVV10, optB88-vdW and RPBE are single points on those structures. optB88-vdW is close kin to rev-vdW-DF2, so their agreement shows little. RPBE has no dispersion, so it binds large fragments too weakly, to the slab and to each other. A star marks what is adsorbed. Energies are electronic, with no zero-point energy unless they say so. PET-MAD ran with D3 dispersion. The slab is Rh64, with its lowest 32 atoms held, in a cell of 1.01 nm² by 22.5 Å, with a dipole correction. Its k-mesh is 2×2 shifted for structures and 3×3 shifted for energies, which are extrapolated from a Gaussian smearing of 0.2 eV. Each energy had a search for lower electronic states. rev-vdW-DF2's also tested for a magnet, and the other methods have spin only where it found one. In a bond or a structure the slab's atoms are marked (s) and the layer's (l), and z is from the slab's highest atom under the layer alone. Atoms count as bonded within 1.22 times the sum of their covalent radii plus 0.1 Å, and hollows of different stacking aren't told apart. Wavenumbers are with the slab held still, so by the reduced mass the stretch of a bond to one of its atoms is too low, by up to about half where that atom is much the lighter. The layer is held still too, so the stretch of a heavy atom's bond to one of its light atoms can be several times too low. The layer's copies are spectators, and whatever the equation names is added to them. Every structure has that same count, which stay whole on the slab but are arranged anew, and its energy is taken against the layer alone, as its own search arranged it, which needn't be the lowest way. What is added can squeeze the spectators into the rest of a small cell, which can cost more than on a wide face at this coverage. Only a metal atom that is added, bare or in a complex, may bond to spectators, and not if one of its ligands is their like. Any other bond to one counts as another species, and so as another step. Whether such a layer would form, or last at a process's temperature, isn't tested here. Each reactant and product is at its lowest found, in a cell of its own with the whole layer.", "the_layer_alone_in_rev-vdW-DF2": {"copies_by_their_bonds": {"C to 3 Rh": 6, "C to 2 Rh": 2, "C to 1 Rh": 2}}, "search": "The learned potential PET-MAD began 18 scans and 40 guesses with the bonds half made, tried tops in 112 further arrangements of the spectators, and refined the lowest. DFT tried 2 of its lowest paths, and a lower one may exist. Moves between sites, of the spectators too, are taken to be faster than the step.", "known_errors": ["Against 15 barriers of small molecules on Ru, Rh, Ir and NiAl, derived from measurements (three are those of functionals that match molecular beams, one of them RPBE), the mean absolute error was 0.41 eV (46% of the mean size) in rev-vdW-DF2, 0.50 (55%) in r²SCAN+rVV10, 0.35 (39%) in optB88-vdW and 0.16 (18%) in RPBE. On average rev-vdW-DF2 put the 7 from the gas 0.56 eV (77%) too low, the 5 splittings on the surface 0.29 eV (31%) too low and the 3 recombinations 0.28 eV (22%) too high. In rev-vdW-DF2, 29 differences between them of over 0.2 eV (0.87 on average) were 58% off, and 86% had the right sign. So rev-vdW-DF2 missed our pass mark (0.2 eV and 25%, with differences under 50% off and 85% right in sign). RPBE met it. Trends between faces are barely tested. No measured case had a halogen, a precursor or a large ligand, or was on Mo or a silicide.", "That check is of clean faces. Among spectators only two values were checked, water's binding among O on Ru and CO's barrier to burning among O on Rh (with 0.44 of a layer, against the measured 0.5), and the mean absolute error was 0.18 eV (20% of the mean size) in rev-vdW-DF2, 0.33 (37%) in r²SCAN+rVV10, 0.18 (21%) in optB88-vdW and 0.27 (30%) in RPBE. These are too few for a pass.", "A lower arrangement may exist. A fragment that is no step's reactant has seldom had such a start.", "Of 161 random states and tops on covered faces, a search twice as long from another seed found one lower by over 0.1 eV for 29 (18%), by 1.12 eV at most, and only a higher one for 25. It found one for 1 of the 2 that had none.", "In 14 random cases with no spin in the narrower cells, VASP's r²SCAN+rVV10 gave the saddles' heights over their two ends within 0.008 eV of this program's on average (1.0% of their mean size), and 0.04 eV at worst."], "outcome": "The top is a saddle that was converged on DFT's forces, with a negative curvature along its mode. DFT relaxations from its two sides gave the structures before and after it. Those could stop at 0.05 eV/Å, so either may be a shelf and no true minimum.", "top_above_the_reactants_eV": {"covered": {"rev-vdW-DF2": 1.43, "r²SCAN+rVV10": 1.54, "optB88-vdW": 1.5, "RPBE": 1.5, "range": "0.11 eV, 7% of their mean size (0.11 eV without RPBE)"}, "clean": {"rev-vdW-DF2": 0.83, "r²SCAN+rVV10": 0.88, "optB88-vdW": 0.86, "RPBE": 0.88}}, "top_above_the_free_molecule_eV": {"covered": {"rev-vdW-DF2": -0.65, "r²SCAN+rVV10": -0.87, "optB88-vdW": -0.43, "RPBE": 1.07, "range": "1.94 eV, 257% of their mean size (0.44 eV without RPBE)", "signs": "differ, but only by RPBE's"}, "clean": {"rev-vdW-DF2": -0.73, "r²SCAN+rVV10": -0.88, "optB88-vdW": -0.66, "RPBE": 0.28}}, "top_above_the_products_eV": {"covered": {"rev-vdW-DF2": 1.01, "r²SCAN+rVV10": 1.24, "optB88-vdW": 1.23, "RPBE": 1.22, "range": "0.23 eV, 20% of their mean size (0.23 eV without RPBE)"}, "clean": {"rev-vdW-DF2": 1.24, "r²SCAN+rVV10": 1.38, "optB88-vdW": 1.21, "RPBE": 1.16}}, "reaction_energy_eV": {"covered": {"rev-vdW-DF2": 0.42, "r²SCAN+rVV10": 0.29, "optB88-vdW": 0.26, "RPBE": 0.28, "range": "0.16 eV, 51% of their mean size (0.16 eV without RPBE)", "signs": "agree"}, "clean": {"rev-vdW-DF2": -0.4, "r²SCAN+rVV10": -0.5, "optB88-vdW": -0.35, "RPBE": -0.28}}, "rise_of_the_top_from_the_clean_face_eV": {"rev-vdW-DF2": 0.08, "r²SCAN+rVV10": 0.02, "optB88-vdW": 0.24, "RPBE": 0.79, "range": "0.77 eV, 273% of their mean size (0.22 eV without RPBE)", "signs": "too near zero to tell"}, "rates": {"about": "By transition-state theory, at kT/h over the highest in free energy of the top and the two sides, with no tunnelling, diffusion or count of equivalent paths. Where two fragments meet, a constant is per site, and is to be multiplied by both coverages. The adsorbate's atoms vibrate harmonically on a rigid slab, with imaginary modes and those under 50 cm⁻¹ raised to that, which understates the entropy of what is loosely bound. They leave out the layer's own vibrations and the entropy of its arrangements.", "°C": [200, 300, 400], "forward": {"rev-vdW-DF2_zero_point_change_to_the_top_eV": -0.28, "rev-vdW-DF2_prefactor_over_the_top_at_300_°C_per_s": "1.2e+13", "log10_rate_constant_per_s": {"rev-vdW-DF2": [0.7, 2.9, 4.5], "r²SCAN+rVV10": [-0.5, 2.0, 3.7], "optB88-vdW": [-0.1, 2.3, 4.0], "RPBE": [0.0, 2.3, 4.0], "range": [1.2, 0.9, 0.8], "range_without_RPBE": [1.2, 0.9, 0.8]}}, "backward": {"rev-vdW-DF2_zero_point_change_to_the_top_eV": -0.11, "rev-vdW-DF2_prefactor_over_the_top_at_300_°C_per_s": "2.9e+13", "log10_rate_constant_per_s": {"rev-vdW-DF2": [3.7, 5.5, 6.8], "r²SCAN+rVV10": [1.2, 3.5, 5.0], "optB88-vdW": [1.3, 3.5, 5.1], "RPBE": [1.5, 3.7, 5.2], "range": [2.5, 2.0, 1.8], "range_without_RPBE": [2.5, 2.0, 1.8]}}, "from_the_gas": {"about": "Of an ideal gas that is trapped at every collision, and then either leaves or takes this step, on 15 sites a nm². It assumes a free way to where the path begins, which may be a ready hole in the layer, so the real chance may be orders of magnitude lower.", "collisions_per_site_and_s_at_10_Pa": [14000.0, 13000.0, 12000.0], "log10_chance_per_collision_if_the_way_in_is_free": {"rev-vdW-DF2": [0.0, 0.0, 0.0], "r²SCAN+rVV10": [0.0, 0.0, 0.0], "optB88-vdW": [0.0, -0.1, -0.3], "RPBE": [-14.4, -12.6, -11.3], "range": [14.4, 12.6, 11.3], "range_without_RPBE": [0.0, 0.1, 0.3]}}}, "in_rev-vdW-DF2": {"apart": {"N2H4*": "N to 1 Rh (×2)", "H*": "H to 3 Rh", "NH2NH*": "N to 2 Rh; N to 1 Rh"}, "along_the_path": {"before": {"eV_against_the_top_on_the_structures_mesh": -1.44, "parting_N1–H3_Å": 1.03, "bonded": "N to 1 Rh (×2)"}, "top": {"eV_against_the_top_on_the_structures_mesh": 0.0, "parting_N1–H3_Å": 1.56, "bonded": "N to 1 Rh (×2); H to 2 Rh"}, "after": {"eV_against_the_top_on_the_structures_mesh": -0.41, "parting_N1–H3_Å": 2.37, "bonded": "N to 1 Rh (×2); H to 3 Rh"}}, "at_the_top": {"bonds_to_the_slab_Å": {"N1–Rh(s)": [2.07], "H3–Rh(s)": [1.93, 2.0], "N4–Rh(s)": [2.15]}, "own_bonds_Å": {"N1–H2": 1.03, "N1–N4": 1.43, "N4–H5": 1.03, "N4–H6": 1.03}, "bader_charge_e": 0.17, "bader_charges_e": {"N1": -0.6, "H2": 0.41, "H3": 0.13, "N4": -0.66, "H5": 0.44, "H6": 0.45}, "work_function_eV": {"the_layer_alone": 7.07, "with_it": 6.72}, "wavenumbers_cm-1": "1140i 190 205 282 367 404 482 614 735 865 947 1154 1203 1329 1558 3192 3268 3315", "to_the_nearest_spectators_Å": ["H6–O(l) 1.99", "H5–O(l) 2.03", "H3–C(l) 2.67"], "structure_Å": "N1 0.00 0.00 1.83; H2 0.80 -0.11 2.47; H3 -0.88 -1.08 1.12; N4 -0.60 1.29 1.94; H5 0.01 1.95 2.45; H6 -1.52 1.21 2.41; Rh(s) 0.43 -0.31 -0.17; Rh(s) -0.93 -2.66 0.01; Rh(s) -0.86 1.91 -0.10; O(l) -3.34 0.41 2.45; O(l) 1.60 3.20 2.49; C(l) 0.53 -3.32 1.39"}}, "doubts": ["The barrier to getting through the layer from the gas has no estimate here, and may be what limits this step."], "run_times": ["a search for a fragment's layers with the learned potential PET-MAD (104 atoms): 1,546 s on 16 vCPUs (AMD EPYC).", "anneals by molecular dynamics, and relaxations with a learned potential, and not DFT (84 atoms): 80 s on one shared H100.", "relaxations with a learned potential, and not DFT (84 atoms): 2 s on one shared H100.", "rev-vdW-DF2 relaxation of a slab in our DFT code, 4 runs (84 atoms): 51 to 101 s each on 16 vCPUs (AMD EPYC).", "rev-vdW-DF2 single point on a slab in our DFT code, with a search for lower electronic states, 4 runs (84 to 90 atoms): 41 to 287 s each on 16 vCPUs (AMD EPYC, Intel Xeon).", "a search for a fragment's poses with the learned potential PET-MAD (70 atoms): 148 s on 16 vCPUs (AMD EPYC).", "a search for a step's saddles with the learned potential PET-MAD, 2 runs (70 to 90 atoms): 1,057 to 1,820 s each on 16 vCPUs (AMD EPYC, Intel Xeon).", "a search for a fragment's poses among spectators with the learned potential PET-MAD (90 atoms): 340 s on 16 vCPUs (Intel Xeon).", "rev-vdW-DF2 search for a saddle and its ends in our DFT code, with the learned potential PET-MAD choosing the steps (90 atoms): 552 s on 16 vCPUs (AMD EPYC).", "r²SCAN+rVV10 single point on a slab in our DFT code, with a search for lower electronic states, 2 runs (84 to 90 atoms): 127 to 140 s each on 16 vCPUs (AMD EPYC).", "optB88-vdW single point on a slab in our DFT code, with a search for lower electronic states, 2 runs (84 to 90 atoms): 57 to 64 s each on 16 vCPUs (AMD EPYC).", "RPBE single point on a slab in our DFT code, with a search for lower electronic states, 2 runs (84 to 90 atoms): 48 to 76 s each on 16 vCPUs (AMD EPYC, Intel Xeon).", "rev-vdW-DF2 force constants of an adsorbate by finite differences in our DFT code (90 atoms): 1,542 s on 16 vCPUs (Intel Xeon)."]}